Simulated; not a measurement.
{"formula": "Sr2C3", "space_group": "Fdd2", "property": "piezoelectric response", "method": {"name": "r²SCAN, from the Berry phases and stresses of strained cells, the Born charges and the vibrations at Γ, at 0 K", "program": "dft", "known_error": "In our tests of r²SCAN on three crystals like wurtzite, d₃₃ was 2 to 20% from the measured one, and a soft crystal's coefficients, or those whose electrons' and atoms' parts largely cancel, can be much further off."}, "notes": ["The coefficients are the independent ones of one domain, in Voigt's notation, with x along a and y in the plane of a and b. e is for a held strain, and d for a free crystal. Both change sign in the inverted crystal.", "The remaining notes are on the crystal's structure and ground state.", "The gap in r²SCAN is typically 20 to 30% too narrow, by our tests."], "values": {"largest_longitudinal_e_C_per_m2": null, "largest_longitudinal_d_pC_per_N": null, "largest_shear_d_pC_per_N": null, "size_of_hydrostatic_d_pC_per_N": null, "largest_longitudinal_g_mV_m_per_N": null, "largest_thickness_coupling_k2_percent": null, "largest_shear_thickness_coupling_k2_percent": null, "largest_clamped_film_e31f_C_per_m2": null, "largest_harvesting_figure_GPa": null, "e_C_per_m2": null, "d_pC_per_N": null}, "structure": {"cell": {"a": 10.447, "b": 17.592, "c": 4.109}, "sites": [["Sr", "16b", 0.1092, 0.1886, 0], ["C", "8a", 0, 0, 0.2448], ["C", "16b", 0.1037, 0.0438, 0.2431]], "relaxed_in": "r²SCAN", "starting_structure": "a guess, made by putting other elements into another crystal's structure, and relaxing or resizing it with learned potentials"}, "ground_state": {"method": "r²SCAN", "program": "dft", "energy_above_hull_meV_per_atom": 22, "magnetic_order": "none"}, "notes_on_the_results": {"notes": ["No reliable coefficients were found. With the atoms free, the lowest eigenvalue of the elastic constants, which counts a shear's constant twice, is −7.0 GPa, and still −3.8 GPa with the vibrations and strains stiffened by their likely error, so in this method the structure is mechanically unstable. The lowest eigenvalue belongs to the strain ε₄, with x along a and y in the plane of a and b. What the strained cells gave in r²SCAN follows. Those numbers are for a cell that is held in this shape, and don't count as results. Elastic constants, with the atoms free and no field: C₁₁ = 115, C₁₂ = 65.1, C₁₃ = 16.3, C₂₂ = 101, C₂₃ = 32.9, C₃₃ = 93.0, C₄₄ = −3.5, C₅₅ = 13.8 and C₆₆ = 45.7 GPa. Piezoelectric stress coefficients, with x along a and y in the plane of a and b: e₁₅ = −0.06, e₂₄ = 0.79, e₃₁ = 0.00, e₃₂ = 0.37 and e₃₃ = 0.58 C/m².", "The remaining notes are on the crystal's structure and ground state.", "The crystal lies 22 meV per atom above another structure of this formula, one from our own calculations in space group C2/m."]}, "run_times": {"this_property": ["r²SCAN DFPT Γ-point phonons, permittivity and Born charges with their ground state (10 atoms, 80 k-points, further k-points of its own for the field's response): 31 s on 16 vCPUs (Intel Xeon).", "r²SCAN single point with Berry-phase polarisation (10 atoms, 8×8×8 k-mesh): 44 s on 4 vCPUs (Intel Xeon).", "r²SCAN single point with Berry-phase polarisation, 6 runs (10 atoms, 8×8×8 k-mesh): 7 to 20 s each on 16 vCPUs, summing to 87 s.", "Together these used 34 vCPU-minutes."]}}